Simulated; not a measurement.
{"formula": "Ti2Cu2Au", "space_group": "P4/mbm", "property": "plasma frequency and Fermi velocity", "method": {"name": "r²SCAN", "program": "The DFT code and BoltzTraP2 26.3.1", "known_error": "In our tests on 28 metals, its plasma frequencies missed the measured ones by 13% in the median and were mostly too high, most of all in the magnets Fe and FeSn, at 1.7 and 2.6 times the measured."}, "notes": ["BoltzTraP2 interpolated the bands from 150 irreducible k-points. The sums over the Fermi surface are at 300 K, without spin–orbit coupling. The plasma frequency is Drude's, unscreened. All electrons are taken to have one mean free path λ, which isn't calculated. Correlations that make electrons heavier are left out."], "values": {"plasma_frequency_eV": 3.37, "rms_fermi_velocity_1e5_m_per_s": 2.59, "resistivity_times_mean_free_path_1e-16_ohm_m2": 12.0, "lowest_plasma_frequency_eV": 2.16, "highest_plasma_frequency_eV": 4.98, "resistivity_times_mean_free_path_along_best_axis_1e-16_ohm_m2": 5.87, "resistivity_times_mean_free_path_along_worst_axis_1e-16_ohm_m2": 25.0}, "structure": {"cell": {"a": 6.695, "c": 3.288}, "sites": [["Ti", "4g", 0.1692, 0.6692, 0], ["Cu", "4h", 0.3728, 0.8728, 0.5], ["Au", "2b", 0, 0, 0.5]], "relaxed_in": "r²SCAN", "starting_structure": "a calculated one from the Alexandria database"}, "ground_state": {"method": "r²SCAN", "program": "dft", "energy_above_hull_meV_per_atom": 81, "magnetic_order": "none"}, "notes_on_the_results": {"notes": ["The plasma frequency is 2.16 eV in the ab plane and 4.98 along c, with a root mean square of 3.37. On their own k-mesh, these sums have 0.96 states per eV and atom at the Fermi level.", "The resistivity times λ is 25.0 × 10⁻¹⁶ Ω m² in the ab plane and 5.87 along c, with a harmonic mean of 12.0."]}, "run_times": {"this_property": ["r²SCAN single point with band energies (10 atoms, 300 k-points, bands at 64 k-points): 35 s on 4 vCPUs (Intel Xeon).", "r²SCAN single point with band energies, 2 runs (10 atoms, 300 k-points): 5 s (bands at 150 k-points) and 26 s (bands at 320 k-points) on 16 vCPUs.", "BoltzTraP2, band interpolation and Boltzmann transport, 2 runs (10 atoms, 8 bands): 3 s (150 irreducible k-points) and 5 s (64 irreducible k-points) on 4 vCPUs (Intel Xeon).", "Together these used 11 vCPU-minutes."]}}